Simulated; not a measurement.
{"material": "P6₃/mmc Tl(10-10) on Pnma PdGe(011)", "family": "joints between two conductors", "design": {"substrate": "PdGe", "film": "Tl", "fit": 1}, "method": "One abrupt interface between two stoichiometric slabs in vacuum, at 0 K, with the film strained to the substrate. Indices are on the axes of each space group's standard setting. Each crystal was relaxed beforehand in r²SCAN+rVV10 in VASP. The learned potential PET-MAD ranked its faces and endings, and with D3 chose the arrangement, and but for magnetic metals and some other magnets set the film's thinning and inner displacements and each slab's far face, which DFT holds as they are. r²SCAN+rVV10 in our DFT code (PAW, 480 eV, dipole correction) relaxed up to 6 Å on each side of the interface, and the same atoms of each slab alone, for up to three pairs of endings. The values are those of the pair with the highest work of separation less the cost of its two cuts, which is the potential's less what the bare slabs gain in DFT.", "check_against_measurements": {"summary": "The works were compared with published values for 30 pairs. The 6 pairs of solid elements, whose values rest on estimated surface energies, were 0.27 J/m² off (root mean square), but the 24 of a metal on a carbide, nitride or boride, mostly measured as liquid drops and then raised by 28% (the median by which the solid metals' calculated surface energies exceed their liquids' measured surface tensions), were 1.3 J/m² too high on average, and their differences hardly beat predicting none (1.15 against 1.26 J/m²). The work functions of 41 faces, nearly all of elements, were 0.31 eV off, and 0.11 eV too low on average. Works between other compounds, and the distance, are unchecked. About a fifth of the library was added after this comparison: most of its magnets, ordered alloys and semimetals, every crystal of over 24 atoms, and those with Pr, Nd or a noble gas.", "properties": {"work of separation": {"bar": "missed, with an error in a change of 1.18 J/m², against a bar of 0.45 and 1.44 for predicting no change", "least_change_taken_as_resolved": "1.45 J/m²"}, "contact potential": {"bar": "missed, with an error in a change of 0.41 eV, against a bar of 0.30 and 0.82 for predicting no change", "least_change_taken_as_resolved": "0.45 eV"}}}, "warnings": ["Nothing tests how far the two crystals would react in time, or whether this interface could be grown. Other faces, endings or oxygen contents can give very different values."], "substrate": {"formula": "PdGe", "space_group": "Pnma", "lattice_lengths_A": [5.766, 3.518, 6.301], "face": "(011)", "cells_in_the_ending": 1, "outer_planes_before_relaxing": "Ge₂, Pd₂ at 0.8 Å, Pd₂ at 1.2 Å, Ge₂ at 2.0 Å", "on_the_relaxed_bare_face": "each element's outermost atom lies at a depth of 0.0 Å for Ge and 0.9 Å for Pd", "bare_work_function_eV": 4.72}, "film": {"formula": "Tl", "space_group": "P6_3/mmc", "lattice_lengths_A": [3.499, 3.499, 5.533], "face": "(10-10)", "cells_in_the_ending": 1, "outer_planes_before_relaxing": "Tl, Tl at 1.0 Å", "note": "The lattice lengths are the unstrained crystal's, and the bare levels the strained film's.", "bare_work_function_eV": 3.66}, "fit": "2 cells of Tl(10-10) on 1 of PdGe(011), with [0001] along [100], in 41.6 Å² and 48 atoms; the film is strained by +4.2% and +3.1% in the plane and −5.1% along its normal", "values": {"work_of_separation_J_per_m2": 1.42, "shortest_distance_across_A": 2.94, "contact_potential_eV": -1.06}, "standard_errors": {}, "definitions": {"work_of_separation_J_per_m2": "The energy to part the interface into two relaxed slabs, with the film still strained.", "shortest_distance_across_A": "The shortest distance between an atom of the substrate and one of the film.", "contact_potential_eV": "The film's work function less the substrate's, on the bare faces that join."}, "search": ["the learned potential PET-MAD, with D3's dispersion, relaxed 32 placings, and has a work of separation of 1.46 J/m² for this one", "PdGe ends, before relaxing and in one cell of its face, in Ge₂, Pd₂ at 0.8 Å, Pd₂ at 1.2 Å, Ge₂ at 2.0 Å", "Tl ends, before relaxing and in one cell of its face, in Tl, Tl at 1.0 Å"], "other_endings": [], "bonding": "shortest distance across 2.94 Å (Tl–Ge, the film's atom first); contacts within 1.17 times their covalent radii and 0.7 Å of both atoms' shortest: Tl–Ge 9.6 per nm² at 2.94–3.06 Å, Tl–Pd 9.6 per nm² at 3.03–3.23 Å", "structure": {"cell_A": [[5.766, 0.0, 0.0], [0.0, 7.217, 0.0], [0.0, 0.0, 35.84]], "symbols": "Ge Ge Pd Pd Pd Pd Ge Ge Ge Ge Pd Pd Pd Pd Ge Ge Ge Ge Pd Pd Pd Pd Ge Ge Ge Ge Pd Pd Pd Pd Ge Ge Tl Tl Tl Tl Tl Tl Tl Tl Tl Tl Tl Tl Tl Tl Tl Tl", "substrate_atoms": 32, "positions_from_the_learned_potential_A": [[1.9, 0.42, 6.88], [1.0, 4.03, 6.88], [2.86, 2.59, 7.74], [0.03, 6.2, 7.74], [2.81, 5.48, 7.98], [0.08, 1.88, 7.98], [3.95, 0.41, 8.67], [4.71, 4.02, 8.67], [1.78, 2.06, 9.87], [1.1, 5.67, 9.87], [2.93, 4.19, 10.67], [5.72, 0.58, 10.67], [2.88, 7.17, 11.0], [0.01, 3.56, 11.0], [3.95, 2.08, 11.82], [4.7, 5.69, 11.82], [1.82, 3.8, 12.9], [1.07, 0.2, 12.9], [2.9, 5.95, 13.72], [5.75, 2.34, 13.72], [2.85, 1.69, 14.07], [0.03, 5.3, 14.06], [3.96, 3.82, 14.87], [4.69, 0.21, 14.87], [1.84, 5.45, 16.01], [1.05, 1.85, 16.01], [2.94, 0.38, 16.75], [5.71, 3.99, 16.75], [2.86, 3.28, 17.05], [0.03, 6.89, 17.04], [3.92, 5.47, 17.93], [4.73, 1.86, 17.92], [4.34, 4.74, 28.96], [1.45, 2.92, 28.37], [4.33, 6.55, 26.1], [1.45, 4.74, 25.46], [4.36, 4.8, 23.35], [1.44, 2.85, 22.49], [4.41, 6.92, 20.44], [1.28, 4.87, 19.34], [4.34, 1.13, 28.96], [1.45, 6.53, 28.37], [4.33, 2.94, 26.1], [1.45, 1.13, 25.46], [4.34, 1.19, 23.35], [1.49, 6.46, 22.48], [4.25, 3.31, 20.43], [1.61, 1.26, 19.34]], "relaxed_positions_A": [[1.9, 0.42, 6.88], [1.0, 4.03, 6.88], [2.86, 2.59, 7.74], [0.03, 6.2, 7.74], [2.81, 5.48, 7.98], [0.08, 1.88, 7.98], [3.95, 0.41, 8.67], [4.71, 4.02, 8.67], [1.78, 2.06, 9.87], [1.1, 5.67, 9.87], [2.93, 4.19, 10.67], [5.72, 0.58, 10.67], [2.88, 7.17, 11.0], [0.01, 3.56, 11.0], [3.95, 2.08, 11.82], [4.7, 5.69, 11.82], [1.81, 3.78, 12.91], [1.08, 0.17, 12.91], [2.91, 5.9, 13.73], [5.74, 2.29, 13.73], [2.84, 1.67, 14.06], [0.05, 5.28, 14.06], [3.99, 3.79, 14.87], [4.66, 0.18, 14.87], [1.83, 5.46, 16.03], [1.05, 1.85, 16.03], [2.93, 0.39, 16.82], [5.72, 4.0, 16.82], [2.88, 3.28, 17.05], [0.0, 6.89, 17.05], [3.88, 5.46, 17.91], [4.77, 1.86, 17.91], [4.34, 4.9, 28.98], [1.45, 3.09, 28.39], [4.34, 6.72, 26.13], [1.45, 4.91, 25.49], [4.31, 4.85, 23.35], [1.43, 3.1, 22.52], [4.41, 6.73, 20.51], [1.3, 4.8, 19.41], [4.34, 1.3, 28.98], [1.45, 6.7, 28.39], [4.34, 3.11, 26.13], [1.45, 1.3, 25.49], [4.36, 1.24, 23.35], [1.48, 6.71, 22.52], [4.25, 3.12, 20.51], [1.59, 1.19, 19.41]], "largest_force_eV_per_A": 0.021}, "run_times": ["structure search with the learned potential PET-MAD and D3 (48 atoms): 111 s on 16 vCPUs (AMD EPYC).", "r²SCAN+rVV10 relaxation of a slab in our DFT code, 3 runs (16 to 48 atoms): 51 to 170 s each on 16 vCPUs (AMD EPYC, Intel Xeon).", "r²SCAN+rVV10 single point of a slab in our DFT code, 3 runs (16 to 48 atoms): 22 to 112 s each on 16 vCPUs (AMD EPYC, Intel Xeon)."]}